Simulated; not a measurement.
{"formula": "Rb3PS4", "space_group": "Pnma", "property": "spin–orbit splittings at the band edges", "method": {"name": "r²SCAN with spin–orbit coupling", "program": "dft", "known_error": "In our tests on 11 semiconductors with no atom heavier than tellurium, r²SCAN's split-off energies were typically 5% under the measured ones (in Carrier and Wei, arXiv:cond-mat/0403409), while its gaps are usually too narrow, and its spin splittings have had only one test against measurement (Sakano et al., arXiv:1205.3005)."}, "notes": ["The bands, and so the gap, were made self-consistent with spin–orbit coupling, with no atom moved.", "The crystal has an inversion, which with time reversal keeps every level twofold, so no band's spins are split.", "The remaining notes are on the crystal's structure and ground state.", "The gap in r²SCAN+rVV10 is typically 20 to 30% too narrow, by our tests."], "caution": "The crystal's structure or ground state is in some doubt; see the notes after the results.", "structure": {"cell": {"a": 9.243, "b": 10.911, "c": 9.225}, "sites": [["Rb", "4c", 0.1547, 0.25, 0.0912], ["Rb", "8d", 0.0401, 0.5401, 0.2949], ["P", "4c", 0.223, 0.25, 0.5207], ["S", "4c", 0.0184, 0.25, 0.4318], ["S", "4c", 0.2096, 0.25, 0.7422], ["S", "8d", 0.1709, 0.5948, 0.9551]], "relaxed_in": "r²SCAN+rVV10", "starting_structure": "a measured one from the Crystallography Open Database"}, "values": {"r²SCAN_gap_without_the_coupling_eV": 3.41, "r²SCAN_gap_with_the_coupling_eV": 3.41, "valence_top_at": "Γ", "conduction_bottom_at": "Γ", "valence_spin_splitting_meV": 0, "valence_spin_splitting_coefficient_α_eV_Å": 0, "conduction_spin_splitting_meV": 0, "conduction_spin_splitting_coefficient_α_eV_Å": 0}, "ground_state": {"method": "r²SCAN+rVV10", "program": "dft", "energy_above_hull_meV_per_atom": 0, "magnetic_order": "none"}, "notes_on_the_results": {"notes": ["Without the coupling, neither edge is a threefold level that lies clear of the other bands, so no split-off energy is given.", "The remaining notes are on the crystal's structure and ground state.", "Learned potentials relaxed some other structures of this formula and put them higher, and DFT didn't calculate them, so one may still be lower."]}, "run_times": {"this_property": ["r²SCAN single point, 2 runs (32 atoms): 10 s (3×3×3 k-mesh) and 14 s (54 k-points) on 16 vCPUs (AMD EPYC).", "r²SCAN single point with band energies, 2 runs (32 atoms, 3×3×3 k-mesh): 10 s (bands at 4 k-points) and 28 s (bands at 47 k-points) on 16 vCPUs (AMD EPYC).", "r²SCAN+SOC single point with band energies (32 atoms, 3×3×3 k-mesh, with a search for the band edges over many further k-points): 51 s on 16 vCPUs (AMD EPYC).", "Together these used 30 vCPU-minutes."]}}